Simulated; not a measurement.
{"formula": "Rb4Ni3F10", "space_group": "I4/mmm", "property": "band gap", "method": {"name": "HSE06, without phonons or spin–orbit coupling", "program": "dft", "known_error": "In our tests on 44 magnetic insulators of 3d metals, HSE06 missed the measured gap, mostly an edge of absorption, by 0.7 eV on average, and was usually too wide."}, "notes": ["Whether the gap is direct is judged in the zone of the magnetic cell, which is twice as large as the crystal's primitive cell and folds its bands.", "Excitations within a partly filled d shell can absorb light far below this gap.", "The remaining notes are on the crystal's structure and ground state.", "r²SCAN+U can choose the wrong magnetic order, or give one to a crystal that really has none."], "structure": {"cell": {"a": 4.084, "c": 30.013}, "sites": [["Rb", "4e", 0, 0, 0.2974], ["Rb", "4e", 0, 0, 0.4322], ["Ni", "2a", 0, 0, 0], ["Ni", "4e", 0, 0, 0.136], ["F", "4c", 0, 0.5, 0], ["F", "4e", 0, 0, 0.0679], ["F", "4e", 0, 0, 0.2026], ["F", "8g", 0, 0.5, 0.136]], "relaxed_in": "r²SCAN+U (U = 2.4 eV on Ni)", "starting_structure": "a calculated one from the Alexandria database"}, "values": {"band_gap_eV": 6.11, "gap_type": "indirect", "least_direct_gap_eV": 6.15, "sizes_of_the_largest_moments_within_atomic_spheres_μB": {"Ni": 1.76}}, "ground_state": {"method": "r²SCAN+U", "program": "dft", "energy_above_hull_meV_per_atom": 0, "band_gap_eV": 4.99, "magnetic_order": "antiferromagnetic"}, "run_times": {"this_property": ["HSE06 single point with band energies (34 atoms, 20 k-points, bands at 4 k-points, spin-polarised): 2.3 min on 32 vCPUs (Intel Xeon)."]}}